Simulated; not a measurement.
{"formula": "Cr3RhP4", "space_group": "Pm", "property": "magnetic moments under pressure", "method": {"name": "r²SCAN, from cells of slightly less and more volume with the shape and atoms relaxed, at 0 K", "program": "dft", "known_error": "In our tests of r²SCAN on three strongly magnetic metals, the net moment's fall with pressure was within 12% of the measured one in two of them, but three times too small in YFe₂, and in 29 crystals whose d ln m/d ln V was 1 or more, another meta-GGA found no magnetic order in half, and typically differed by a factor of two in the rest."}, "notes": ["r²SCAN can give V, Cr or Mn moments that are too large, or that the real metal lacks, and may then make it far too soft. In one test, on ten metals in which a third or more of the atoms were of those elements and had at least 1 μB, three bulk moduli were 24 to 43% below the measured ones, and the rest within 18%.", "The remaining notes are on the crystal's structure and ground state.", "r²SCAN puts the magnetic metals Cr, Fe and Co too low in energy beside many of their compounds, so one that has been made can seem unstable, most of all where that element is among its competing phases.", "r²SCAN can give a metal moments that are too large, or that the real one lacks, and can choose the wrong order."], "caution": "The crystal's structure or ground state is in some doubt; see the notes after the results.", "structure": {"cell": {"a": 5.345, "b": 3.447, "c": 5.954, "beta": 90.33}, "sites": [["Cr", "1a", 0, 0, 0], ["Cr", "1a", 0.5, 0, 0.0846], ["Cr", "1b", 0.5188, 0.5, 0.4892], ["Rh", "1b", 0.0168, 0.5, 0.586], ["P", "1a", 0.3163, 0, 0.715], ["P", "1a", 0.8147, 0, 0.3668], ["P", "1b", 0.2091, 0.5, 0.2111], ["P", "1b", 0.6937, 0.5, 0.8681]], "relaxed_in": "r²SCAN", "starting_structure": "a calculated one, made by putting other elements into a structure from the Materials Project or the Crystallography Open Database and relaxing it with the learned potential PET-OMat"}, "values": {"log_moment_slope_with_log_volume": 1.62, "hydrostatic_bulk_modulus_GPa": 109}, "ground_state": {"method": "r²SCAN", "program": "dft", "energy_above_hull_meV_per_atom": 46, "magnetic_order": "ferrimagnetic"}, "notes_on_the_results": {"notes": ["With 2% less and more volume (steps of 0.02 in ln V), and the shape and atoms relaxed, in the same magnetic order, the pressure changes by +2.30 and −2.05 GPa, which is a bulk modulus of 109 GPa. Each 1% of volume changes a by 0.32%, b by 0.47% and c by 0.21%, and the angles too.", "The integral of the spin density's size, which is 1.05 μB per atom, changes by −3.28% when squeezed and by +3.18% when stretched, so d ln m/d ln V is 1.62. The net moment changes by −0.014 and +0.015 μB per formula unit.", "The remaining notes are on the crystal's structure and ground state.", "Against the structure on which the magnetic orders were first compared, the lowest one's relaxation strains the crystal by up to 1.5% and shifts atoms by up to 0.09 Å."]}, "run_times": {"this_property": ["r²SCAN relaxation in a fixed cell, 7 runs (8 atoms, 784 k-points, spin-polarised): from 37 s (2 steps) to 67 s (4 steps) on 16 vCPUs (AMD EPYC), summing to 6.2 min."]}}